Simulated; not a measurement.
{"formula": "NaLaCl4", "space_group": "C2/c", "property": "Bader charges", "method": {"name": "r²SCAN+rVV10, with Bader's analysis of the density", "program": "our DFT code", "known_error": "In our tests on over 100 crystals, our DFT code's and VASP's mean charges of an element differed by 0.01 e in the median, and by about 0.3 e at most, in perchlorates, where our DFT code's match a calculation with all the electrons."}, "notes": ["A Bader charge is not an oxidation state: in a salt it's usually smaller, and in an alloy it also counts how the atoms share the space.", "Our own script averages the atoms' charges, and gives any maximum of the density on a bond between two like atoms of a non-metal or metalloid to those atoms.", "The remaining notes are on the crystal's structure and ground state.", "The gap of a halide in r²SCAN+rVV10 is typically 25 to 35% too narrow, by our tests."], "structure": {"cell": {"a": 8.745, "b": 13.458, "c": 6.764, "beta": 128.67}, "sites": [["Na", "4e", 0, 0.071, 0.25], ["La", "4e", 0, 0.6314, 0.25], ["Cl", "8f", 0.1406, 0.2095, 0.1147], ["Cl", "8f", 0.2203, 0.4634, 0.2469]], "relaxed_in": "r²SCAN+rVV10", "starting_structure": "a calculated one from the Alexandria database"}, "values": {"mean_charges_e": {"Na": 0.88, "La": 2.15, "Cl": -0.76}, "mean_basin_volumes_Å3": {"Na": 9.0, "La": 20.1, "Cl": 31.3}}, "ground_state": {"method": "r²SCAN+rVV10", "program": "our DFT code", "energy_above_hull_meV_per_atom": 26, "magnetic_order": "none"}, "run_times": {"this_property": ["Our DFT code, r²SCAN+rVV10 single point with Bader charges (12 atoms, 150 k-points): 12 s on 16 vCPUs (Intel Xeon)."]}}